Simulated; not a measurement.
{"formula": "Sr3Cr2O8", "space_group": "P1", "property": "magnetic ground state among collinear orders", "method": {"name": "r²SCAN+U (U = 1 eV on Cr)", "program": "dft", "known_error": "On oxides and halides with a U in our tests, it told rightly whether a magnet has a net moment or is an antiferromagnet in 158 of 184, missed measured ordered moments by 0.3 μB on average, and gave an order to 10 of 11 that really have none. Its competing phases and elements may have used any of our builds. Put on one zero, their energies agreed within 0.13 meV per atom in nine of ten, but about one magnetic run in fifty ended in another state."}, "notes": ["The moments are spins alone, and a site's is that within a sphere whose radius is about 0.4 of its atom's shortest bond.", "A label such as Cr1 counts that element's sites, in the structure's order."], "caution": "Some of these results are doubtful; see the notes after them.", "values": {"magnetic_order": "ferromagnetic", "kind_of_order_is_decided_in_this_method": true, "net_moment_μB_per_formula_unit": 2.0, "magnetisation_T": 0.13, "site_moments_μB": {"Cr1": 0.78, "Cr2": 0.77}, "list_of_orders": [{"order": "parallel spins", "energy_meV_per_magnetic_atom": 0}, {"order": "spins opposed in none of the Cr1–Cr2 pairs at 3.80 Å and 1/3 at 4.34 Å", "energy_meV_per_magnetic_atom": 1.1}, {"order": "spins opposed in none of the Cr1–Cr2 pairs at 3.80 Å and 2/3 at 4.34 Å", "energy_meV_per_magnetic_atom": 1.7}, {"order": "spins opposed in none of the Cr1–Cr2 pairs at 3.80 Å and all at 4.34 Å", "energy_meV_per_magnetic_atom": 2.1}, {"order": "spins opposed in all of the Cr1–Cr2 pairs at 3.80 Å and none at 4.34 Å", "energy_meV_per_magnetic_atom": 5.5}]}, "measured": ["Measured on Sr3Cr2O8 (monoclinic, orbitally ordered, C2/c): saturation moment per atom 0.1515 μB (single crystal, in a saturating field, 1.5 K, pulsed high-field magnetisation)."], "structure": {"cell": {"a": 5.562, "b": 5.563, "c": 7.449, "alpha": 67.98, "beta": 68.14, "gamma": 59.99}, "sites": [["Sr", "1a", 0, 0, 0], ["Sr", "1a", 0.168, 0.2017, 0.3907], ["Sr", "1a", 0.7625, 0.7949, 0.6095], ["Cr", "1a", 0.3717, 0.4036, 0.7832], ["Cr", "1a", 0.5597, 0.5928, 0.217], ["O", "1a", 0.2244, 0.7652, 0.6968], ["O", "1a", 0.2008, 0.715, 0.3129], ["O", "1a", 0.2476, 0.3165, 0.0303], ["O", "1a", 0.2572, 0.2562, 0.6866], ["O", "1a", 0.5976, 0.6768, 0.9698], ["O", "1a", 0.693, 0.7402, 0.2971], ["O", "1a", 0.7315, 0.2824, 0.7018], ["O", "1a", 0.712, 0.2322, 0.3054]], "relaxed_in": "r²SCAN+U (U = 1 eV on Cr)", "starting_structure": "a calculated one from the Alexandria database"}, "ground_state": {"method": "r²SCAN+U", "program": "dft", "energy_above_hull_meV_per_atom": 0}, "notes_on_the_results": {"notes": ["By their coarse meshes of k-points, the list's energies can be several meV off.", "This is the lowest state found from 17 collinear starts. The list's distances and energies, per Cr, are from rougher runs with fewer k-points, on the structure relaxed from parallel spins. With the two compared states relaxed and with the full k-points, the best other state lies 1.1 meV per Cr higher. The list leaves out further states, from +6.4 up.", "The electrons with a U may settle in several states, and this is the lowest that a search found in this cell.", "In our tests on oxides of tetravalent or pentavalent Cr, so narrow a gap in r²SCAN with a U was typically a quarter of HSE06's. So it may be several times too narrow, though the only one that we could set against measurement was too wide."]}}